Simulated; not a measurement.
{"formula": "Cs3TlIn2I6", "space_group": "C2/m", "property": "electric field gradients and quadrupole couplings", "method": {"name": "r²SCAN+rVV10", "program": "dft", "known_error": "In our tests on 74 crystals, 83 quadrupole couplings of various elements lay typically 10% from the measured ones, and within 25% four times in five, though small ones can be far off."}, "notes": ["The gradients are for atoms at rest. Vzz is the tensor's principal value of largest size. A coupling is the size of eQVzz/h, for the isotope's tabulated quadrupole moment Q (Stone, IAEA, INDC(NDS)-0833, 2021). A site's number counts its element's sites in the structure's order.", "Spin–orbit coupling is left out, which can move the gradients at and beside Tl, In and I. In our tests it moved some heavy elements' by next to nothing, and Bi's in Bi₂Se₃ by over half.", "We haven't compared a gradient at Tl with measurement, so the known error doesn't cover it.", "The remaining notes are on the crystal's structure and ground state.", "Without spin–orbit coupling, the gap in r²SCAN+rVV10 of a halide of Tl or Pb is typically about 10% too narrow.", "With spin–orbit coupling a gap in r²SCAN+rVV10 is usually too narrow, so it needn't be nearer the real one than the gap without."], "values": {"sites": {"Cs1": {"Vzz_1e21_V_per_m2": -3.11, "asymmetry": 0.02, "isotope": "133Cs", "quadrupole_coupling_size_MHz": 0.258, "highest_NQR_line_MHz": 0.055}, "Cs2": {"Vzz_1e21_V_per_m2": -3.1, "asymmetry": 0.01, "isotope": "133Cs", "quadrupole_coupling_size_MHz": 0.257, "highest_NQR_line_MHz": 0.055}, "Tl": {"Vzz_1e21_V_per_m2": 2.45, "asymmetry": 0.02}, "In": {"Vzz_1e21_V_per_m2": 0.89, "asymmetry": 0.01, "isotope": "115In", "quadrupole_coupling_size_MHz": 16.6, "highest_NQR_line_MHz": 2.76}, "I1": {"Vzz_1e21_V_per_m2": -0.88, "asymmetry": 0.31, "Vzz_axis": "at 79° to its shortest bond (to In)", "isotope": "127I", "quadrupole_coupling_size_MHz": 14.7, "highest_NQR_line_MHz": 4.33}, "I2": {"Vzz_1e21_V_per_m2": -0.9, "asymmetry": 0.27, "Vzz_axis": "at 78° to its shortest bond (to In)", "isotope": "127I", "quadrupole_coupling_size_MHz": 15.0, "highest_NQR_line_MHz": 4.44}}}, "structure": {"cell": {"a": 8.907, "b": 15.429, "c": 8.983, "beta": 109.3}, "sites": [["Cs", "2a", 0, 0, 0], ["Cs", "4g", 0, 0.3336, 0], ["Tl", "2d", 0, 0.5, 0.5], ["In", "4h", 0, 0.1668, 0.5], ["I", "4i", 0.2395, 0, 0.7217], ["I", "8j", 0.2412, 0.3328, 0.722]], "relaxed_in": "r²SCAN+rVV10", "starting_structure": "a calculated one from the Alexandria database"}, "ground_state": {"method": "r²SCAN+rVV10", "program": "dft", "energy_above_hull_meV_per_atom": 63, "magnetic_order": "none"}, "notes_on_the_results": {"notes": ["By Löwdin's projections, I1's p orbital along the axis of Vzz holds 1.77 electrons, and the two across it 1.77 each on average; I2's p orbital along the axis of Vzz holds 1.77 electrons, and the two across it 1.77 each on average. These counts move charge from anions to cations, so they compare only between sites with like neighbours, and to about 0.03 electron. In our tests an imbalance of under 0.2 electron followed the gradient poorly."]}, "run_times": {"this_property": ["r²SCAN+rVV10 single point with electric field gradients (12 atoms, 80 k-points): 16 s on 16 vCPUs (Intel Xeon).", "r²SCAN+rVV10 single point (12 atoms, 80 k-points): 32 s on 16 vCPUs (Intel Xeon).", "Together these used 13 vCPU-minutes."]}}